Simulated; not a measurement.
{"formula": "Y2PdN2", "space_group": "I4/mmm", "property": "Bader charges", "method": {"name": "r²SCAN, with Bader's analysis of the density", "program": "our DFT code", "known_error": "In our tests on over 100 crystals, our DFT code's and VASP's mean charges of an element differed by 0.01 e in the median, and by about 0.3 e at most, in perchlorates, where our DFT code's match a calculation with all the electrons."}, "notes": ["A Bader charge is not an oxidation state: in a salt it's usually smaller, and in an alloy it also counts how the atoms share the space.", "Our own script averages the atoms' charges, and gives any maximum of the density on a bond between two like atoms of a non-metal or metalloid to those atoms.", "Electrons between the atoms, as in an electride, count as an atom's unless the density has a maximum there."], "caution": "The crystal's structure or ground state is in some doubt; see the notes after the results.", "structure": {"cell": {"a": 3.432, "c": 12.804}, "sites": [["Y", "4e", 0, 0, 0.3445], ["Pd", "2a", 0, 0, 0], ["N", "4e", 0, 0, 0.1649]], "relaxed_in": "r²SCAN", "starting_structure": "a calculated one from the Alexandria database"}, "values": {"mean_charges_e": {"Y": 1.95, "Pd": -0.39, "N": -1.75}, "mean_basin_volumes_Å3": {"Y": 13.1, "Pd": 22.0, "N": 13.6}}, "ground_state": {"method": "r²SCAN", "program": "our DFT code", "energy_above_hull_meV_per_atom": 8, "magnetic_order": "none"}, "notes_on_the_results": {"notes": ["The remaining notes are on the crystal's structure and ground state.", "The ground state's bands, in r²SCAN, touch or overlap only slightly, and that functional can close a real gap."]}, "run_times": {"this_property": ["Our DFT code, r²SCAN single point with Bader charges (5 atoms, 1,125 k-points): 9 s on 4 vCPUs (AMD EPYC)."]}}